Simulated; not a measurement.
{"formula": "NpCl4F", "space_group": "I4/m", "property": "relaxed structure and formation energy", "method": {"name": "r²SCAN+rVV10", "program": "dft", "known_error": "On compounds of Pa to Cm in our tests, with or without rVV10, it missed over 50 measured formation enthalpies by 0.07 to 0.08 eV per atom and 147 volumes by 2.2% on average."}, "notes": ["A learned potential took the relaxation's first steps, and DFT finished it. No distortion of lower symmetry was looked for, except any that an order of spins or orbitals brings, so the crystal may be unstable against one.", "The values with spin–orbit coupling rest on a further run, with no atom moved and the spins started along c. All the others leave it out. With Pa to Cm we haven't tested the coupling's effect on the formation energy against measurement, and it can differ much between functionals and between programs.", "The hull is built from a list of measured and predicted phases of these elements, in the same method. Most of those were relaxed by a learned potential and then loosely by DFT, which in a few left the potential's cell as it was.", "In our tests the cohesive energies of Th to Cm missed by up to 1 eV per atom.", "The formation energy is relative to α-Np, Cl₂ molecules and F₂ molecules.", "Our list of phases has no other structure of this formula, so none was compared.", "A partly filled 5f shell has several states in r²SCAN, and a calculation can end in one that is up to 0.1 eV per atom above the lowest, with another gap and another ranking of the magnetic orders.", "The moments on neptunium are the spins alone, without the orbital moment, which opposes the spin and is usually as large or larger. The real moments on neptunium, and their order, may be quite different, or they may vanish.", "Neptunium has no stable isotope, so this crystal is radioactive.", "Its gap is called direct or indirect in the zone of the magnetic cell, which is twice as large as the crystal's primitive cell and folds its bands. r²SCAN puts the filled 5f levels of neptunium too high and the empty ones too low, so the real gap may be much wider than r²SCAN's, as it was by 1.5 to 2 eV in our tests of three dioxides.", "r²SCAN+rVV10 can choose the wrong magnetic order, or give one to a crystal that really has none."], "caution": "Some of these results are doubtful; see the notes after them.", "structure": {"cell": {"a": 8.526, "c": 4.471}, "sites": [["Np", "2a", 0, 0, 0], ["Cl", "8h", 0.077, 0.2784, 0], ["F", "2b", 0, 0, 0.5]], "relaxed_in": "r²SCAN+rVV10", "before_relaxation": {"source": "a calculated one from the Alexandria database", "space_group": "I4/m", "cell": {"a": 9.511, "c": 4.48}, "sites": [["Np", "2a", 0, 0, 0], ["Cl", "8h", 0.0534, 0.2543, 0], ["F", "2b", 0, 0, 0.5]]}}, "values": {"formation_energy_eV_per_atom": -2.197, "energy_above_hull_meV_per_atom": 45, "cohesive_energy_eV_per_atom": 4.04, "band_gap_eV": 1.23, "gap_is_direct": false, "least_direct_gap_eV": 1.25, "density_g_per_cm3": 4.07, "volume_Å3_per_atom": 27.08, "magnetic_order": "antiferromagnetic", "kind_of_order_is_decided_in_this_method": false, "net_moment_μB_per_formula_unit": 0.0, "formation_energy_with_spin_orbit_eV_per_atom": -2.216, "band_gap_with_spin_orbit_eV": 1.2, "dimensions_of_bonding": 1, "is_polar": false, "nearest_neighbours_Å": {"Np–F": 2.24, "Np–Cl": 2.46}, "neighbours": {"Np": "2 F at 2.24 Å (180° apart) and 4 Cl at 2.46 Å [NpF₂Cl₄ octahedron]", "Cl": "1 Np at 2.46 Å", "F": "2 Np at 2.24 Å (180° apart)"}, "lowest_mixture_of_other_formulas": [{"formula": "NpCl6", "space_group": "P-3m1", "share_of_atoms": 0.583, "formation_energy_eV_per_atom": -1.637, "structure_is_by_analogy": true}, {"formula": "NpF4", "space_group": "C2/c", "share_of_atoms": 0.208, "formation_energy_eV_per_atom": -3.992, "structure_is_from": "the Materials Project"}, {"formula": "NpCl4", "space_group": "I4_1/a", "share_of_atoms": 0.208, "formation_energy_eV_per_atom": -2.186, "structure_is_by_analogy": true}], "energy_above_that_mixture_meV_per_atom": 45}, "notes_on_the_results": {"notes": ["Through its 4 Cl and 2 F, Np shares corners with 2 Np (Np–F–Np 180°).", "The strongest bonds, judged by their lengths, form chains, and the shortest contact between those is Cl–Cl at 3.60 Å.", "The NpCl₄ in the mixture lies 5 meV per atom below a measured form, which is in space group I4_1/amd (COD 4031207).", "The magnetic order is undecided, since the lowest states are too close to rank with confidence.", "The gap depends on the order: in r²SCAN+rVV10 and on the same k-points, another state, with a net moment of 2.0 μB per formula unit, has a gap that is 0.17 eV narrower.", "In its magnetic order, a distortion shifts atoms by up to 0.01 Å, which is averaged out in the structure that is given."]}, "run_times": {"relaxation_and_ground_state": ["The learned potential PET-OMat, first guess at the structure, which DFT may not use (6 atoms): 8 s on 4 vCPUs (AMD EPYC).", "r²SCAN+rVV10 single point, 11 runs (6 atoms): from 16 s (160 k-points, light settings) to 76 s (192 k-points, spin-polarised, light settings) on 4 vCPUs (Intel Xeon), summing to 7.0 min.", "r²SCAN+rVV10 single point, 22 runs (spin-polarised): from 7 s (6 atoms, 81 k-points, light settings) to 2.4 min (12 atoms, 96 k-points, light settings) on 16 vCPUs, summing to 13 min.", "r²SCAN+rVV10 relaxation, 8 runs (spin-polarised): from 69 s (6 atoms, 648 k-points, 2 steps) to 9.4 min (12 atoms, 40 k-points, 8 steps) on 16 vCPUs, summing to 28 min.", "r²SCAN+rVV10 single point with band energies, 3 runs (12 atoms, spin-polarised): from 50 s (18 k-points, bands at 15 k-points) to 2.5 min (140 k-points, bands at 155 k-points) on 16 vCPUs (Intel Xeon), summing to 4.8 min.", "r²SCAN+rVV10+SOC single point with band energies (12 atoms, 18 k-points, bands at 15 k-points): 5.6 min on 16 vCPUs (Intel Xeon).", "Together these used 14 vCPU-hours."]}}